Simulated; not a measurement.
{"series": "A free film of anatase (I4₁/amd) TiO2 with (110) faces, 12 layers of cations thick, at its crystal's own lattice, with both faces ended alike", "what_changes": "the ending", "about": "These values are gathered from the members' own records, and the series may have further members that aren't given here. A pair of members is compared in the methods that have both. The methods disagree on it if two put it in opposite orders, each by more than any stated margin, and it's otherwise too close to tell if one is within that margin. Signs are counted likewise. A percentage is null where the mean size is within the margin. Agreement between methods doesn't show that they're right.", "quantities": [{"quantity": "the film's gap, in eV", "methods_and_checks": [{"for": ["bare"], "about": "Single points, in VASP unless another code is named, on r²SCAN+rVV10 structures that the learned potential PET-MAD searched, at 0 K with static nuclei. One-shot HSE06 is HSE06's energy and levels on r²SCAN+rVV10's orbitals, without self-consistency. The crystals' ionisation energies in HSE06, one-shot or self-consistent, against 9 from photoemission on oxides and GaN: 7% off on average (our mark is 10%), and 3 are too large in size; the changes between them are 71% off (mark 50%), and 24 of 27 go the right way. This missed our marks. A search with twice the effort, from another seed, found a lower form, by over 0.02 J/m², in 0 of 40 bare films that keep their phase. The largest gain was 0.00 J/m², or 0% of their mean surface energy. The records give the forms so found, but a film with no such start may have missed as much. One-shot gaps are wider than self-consistent ones by 10% in TiO2, 32% in CeO2, and within 5% of them in our other compounds that had both."}, {"for": ["1 × (H2O taken up) on each face", "3 × (H2O taken up) on each face", "1 × (HF taken up) on each face"], "about": "Single points, in VASP unless another code is named, on r²SCAN+rVV10 structures that the learned potential PET-MAD searched, at 0 K with static nuclei. One-shot HSE06 is HSE06's energy and levels on r²SCAN+rVV10's orbitals, without self-consistency. The crystals' ionisation energies in HSE06, one-shot or self-consistent, against 9 from photoemission on oxides and GaN: 7% off on average (our mark is 10%), and 3 are too large in size; the changes between them are 71% off (mark 50%), and 24 of 27 go the right way. This missed our marks. A search with twice the effort, from another seed, found a lower form, by over 0.02 J/m², in 3 of 34 films with an ending or moved ions that keep their phase. The largest gain was 0.09 J/m², or 8% of their mean surface energy. The records give the forms so found, but a film with no such start may have missed as much. With hydrogen on the faces, the levels depend on which of several nearly tied arrangements is lowest. In 33 of our first 94 watered films with several forms, those within 0.1 eV of each other differed by over 0.5 eV in the vacuum's step, and by up to 1.9 eV, or 30% of an ionisation energy. One-shot gaps are wider than self-consistent ones by 10% in TiO2, 32% in CeO2, and within 5% of them in our other compounds that had both."}], "members": [{"member": "bare", "r²SCAN+rVV10": 2.72, "one-shot HSE06": 4.26, "HSE06": 3.87}, {"member": "1 × (H2O taken up) on each face", "r²SCAN+rVV10": 2.73, "one-shot HSE06": 4.28, "HSE06": 3.89}, {"member": "3 × (H2O taken up) on each face", "note": "Some of its molecules are on no cation, and its levels depend on how those are turned, so they aren't compared."}, {"member": "1 × (HF taken up) on each face", "r²SCAN+rVV10": 2.73, "one-shot HSE06": 4.28, "HSE06": 3.89}], "agreement": {"margin": 0.05, "all methods": {"on_each_member's_sign": {"agree": 3, "disagree": 0}, "on_each_pair's_order": {"agree": 0, "disagree": 0, "too_close_to_tell": 3}}, "one-shot HSE06 against r²SCAN+rVV10": {"on_each_member's_sign": {"agree": 3, "disagree": 0}, "on_each_pair's_order": {"agree": 0, "disagree": 0, "too_close_to_tell": 3}, "mean_difference": 1.55, "mean_absolute_difference_as_percent_of_the_mean_size": 56.7, "mean_absolute_difference_in_changes_between_members_as_percent_of_their_mean_size": null}, "HSE06 against r²SCAN+rVV10": {"on_each_member's_sign": {"agree": 3, "disagree": 0}, "on_each_pair's_order": {"agree": 0, "disagree": 0, "too_close_to_tell": 3}, "mean_difference": 1.16, "mean_absolute_difference_as_percent_of_the_mean_size": 42.4, "mean_absolute_difference_in_changes_between_members_as_percent_of_their_mean_size": null}}}, {"quantity": "the crystal's ionisation energy through the film's faces, as their mean, in eV", "methods_and_checks": [{"for": ["bare"], "about": "Single points, in VASP unless another code is named, on r²SCAN+rVV10 structures that the learned potential PET-MAD searched, at 0 K with static nuclei. One-shot HSE06 is HSE06's energy and levels on r²SCAN+rVV10's orbitals, without self-consistency. The crystals' ionisation energies in HSE06, one-shot or self-consistent, against 9 from photoemission on oxides and GaN: 7% off on average (our mark is 10%), and 3 are too large in size; the changes between them are 71% off (mark 50%), and 24 of 27 go the right way. This missed our marks. A search with twice the effort, from another seed, found a lower form, by over 0.02 J/m², in 0 of 40 bare films that keep their phase. The largest gain was 0.00 J/m², or 0% of their mean surface energy. The records give the forms so found, but a film with no such start may have missed as much. One-shot gaps are wider than self-consistent ones by 10% in TiO2, 32% in CeO2, and within 5% of them in our other compounds that had both."}, {"for": ["1 × (H2O taken up) on each face", "3 × (H2O taken up) on each face", "1 × (HF taken up) on each face"], "about": "Single points, in VASP unless another code is named, on r²SCAN+rVV10 structures that the learned potential PET-MAD searched, at 0 K with static nuclei. One-shot HSE06 is HSE06's energy and levels on r²SCAN+rVV10's orbitals, without self-consistency. The crystals' ionisation energies in HSE06, one-shot or self-consistent, against 9 from photoemission on oxides and GaN: 7% off on average (our mark is 10%), and 3 are too large in size; the changes between them are 71% off (mark 50%), and 24 of 27 go the right way. This missed our marks. A search with twice the effort, from another seed, found a lower form, by over 0.02 J/m², in 3 of 34 films with an ending or moved ions that keep their phase. The largest gain was 0.09 J/m², or 8% of their mean surface energy. The records give the forms so found, but a film with no such start may have missed as much. With hydrogen on the faces, the levels depend on which of several nearly tied arrangements is lowest. In 33 of our first 94 watered films with several forms, those within 0.1 eV of each other differed by over 0.5 eV in the vacuum's step, and by up to 1.9 eV, or 30% of an ionisation energy. One-shot gaps are wider than self-consistent ones by 10% in TiO2, 32% in CeO2, and within 5% of them in our other compounds that had both."}], "members": [{"member": "bare", "r²SCAN+rVV10": 7.28, "one-shot HSE06": 7.99, "HSE06": 8.02}, {"member": "1 × (H2O taken up) on each face", "r²SCAN+rVV10": 7.86, "one-shot HSE06": 8.56, "HSE06": 8.69}, {"member": "3 × (H2O taken up) on each face", "note": "Some of its molecules are on no cation, and its levels depend on how those are turned, so they aren't compared."}, {"member": "1 × (HF taken up) on each face", "r²SCAN+rVV10": 9.21, "one-shot HSE06": 9.91, "HSE06": 10.06}], "agreement": {"margin": 0.05, "all methods": {"on_each_member's_sign": {"agree": 3, "disagree": 0}, "on_each_pair's_order": {"agree": 3, "disagree": 0}}, "one-shot HSE06 against r²SCAN+rVV10": {"on_each_member's_sign": {"agree": 3, "disagree": 0}, "on_each_pair's_order": {"agree": 3, "disagree": 0}, "mean_difference": 0.703, "mean_absolute_difference_as_percent_of_the_mean_size": 8.7, "mean_absolute_difference_in_changes_between_members_as_percent_of_their_mean_size": 0.5}, "HSE06 against r²SCAN+rVV10": {"on_each_member's_sign": {"agree": 3, "disagree": 0}, "on_each_pair's_order": {"agree": 3, "disagree": 0}, "mean_difference": 0.807, "mean_absolute_difference_as_percent_of_the_mean_size": 9.9, "mean_absolute_difference_in_changes_between_members_as_percent_of_their_mean_size": 5.7}}}, {"quantity": "the mean surface stress, in N/m", "methods_and_checks": [{"for": ["bare"], "about": "Single points, in VASP unless another code is named, on r²SCAN+rVV10 structures that the learned potential PET-MAD searched, at 0 K with static nuclei. One-shot HSE06 is HSE06's energy and levels on r²SCAN+rVV10's orbitals, without self-consistency. It hasn't been checked against measurements. A search with twice the effort, from another seed, found a lower form, by over 0.02 J/m², in 0 of 40 bare films that keep their phase. The largest gain was 0.00 J/m², or 0% of their mean surface energy. The records give the forms so found, but a film with no such start may have missed as much."}, {"for": ["1 × (H2O taken up) on each face", "3 × (H2O taken up) on each face", "1 × (HF taken up) on each face"], "about": "Single points, in VASP unless another code is named, on r²SCAN+rVV10 structures that the learned potential PET-MAD searched, at 0 K with static nuclei. One-shot HSE06 is HSE06's energy and levels on r²SCAN+rVV10's orbitals, without self-consistency. It hasn't been checked against measurements. A search with twice the effort, from another seed, found a lower form, by over 0.02 J/m², in 3 of 34 films with an ending or moved ions that keep their phase. The largest gain was 0.09 J/m², or 8% of their mean surface energy. The records give the forms so found, but a film with no such start may have missed as much."}], "members": [{"member": "bare", "r²SCAN+rVV10": -0.3}, {"member": "1 × (H2O taken up) on each face", "r²SCAN+rVV10": -0.7}, {"member": "3 × (H2O taken up) on each face", "note": "Some of its molecules are on no cation, and its levels depend on how those are turned, so they aren't compared.", "r²SCAN+rVV10": 0.38}, {"member": "1 × (HF taken up) on each face", "r²SCAN+rVV10": -0.7}]}, {"quantity": "the mean surface energy of its two faces, against free H2O at 0 K, in J/m²", "methods_and_checks": ["Single points, in VASP unless another code is named, on r²SCAN+rVV10 structures that the learned potential PET-MAD searched, at 0 K with static nuclei. One-shot HSE06 is HSE06's energy and levels on r²SCAN+rVV10's orbitals, without self-consistency. r²SCAN+rVV10's adsorption energies of water, with no vibrations, against 10 heats measured on oxides' powders: 39% off on average (our mark is 25%), and 10 are too large in size; the changes between them are 59% off (mark 50%), and 26 of 33 go the right way. This missed our marks. r²SCAN+rVV10's adsorption energies of water and ammonia, with no vibrations, against 6 from thermal desorption off single faces of TiO2 and MgO: 24% off on average (our mark is 25%), and 5 are too large in size; the changes between them are 40% off (mark 50%), and 6 of 6 go the right way. This met our marks. r²SCAN+rVV10's surface energies with water, against 7 measured on powders: 62% off on average (our mark is 25%), and 0 are too large in size; the changes between them are 92% off (mark 50%), and 13 of 17 go the right way. This missed our marks. A search with twice the effort, from another seed, found a lower form, by over 0.02 J/m², in 3 of 34 films with an ending or moved ions that keep their phase. The largest gain was 0.09 J/m², or 8% of their mean surface energy. The records give the forms so found, but a film with no such start may have missed as much."], "members": [{"member": "1 × (H2O taken up) on each face", "r²SCAN+rVV10": 0.486, "r²SCAN": 0.372, "PBEsol": 0.281, "LDA": 0.268, "one-shot HSE06": 0.327, "HSE06": 0.331}, {"member": "3 × (H2O taken up) on each face", "note": "Some of its molecules are on no cation, and its levels depend on how those are turned, so they aren't compared.", "r²SCAN+rVV10": -0.769, "r²SCAN": -0.715, "PBEsol": -0.809, "LDA": -1.258, "one-shot HSE06": -0.537, "HSE06": -0.544}], "agreement": {"margin": 0.02, "all methods": {"on_each_member's_sign": {"agree": 2, "disagree": 0}, "on_each_pair's_order": {"agree": 1, "disagree": 0}}, "r²SCAN against r²SCAN+rVV10": {"on_each_member's_sign": {"agree": 2, "disagree": 0}, "on_each_pair's_order": {"agree": 1, "disagree": 0}, "mean_difference": -0.03, "mean_absolute_difference_as_percent_of_the_mean_size": 13.4, "mean_absolute_difference_in_changes_between_members_as_percent_of_their_mean_size": 13.4}, "PBEsol against r²SCAN+rVV10": {"on_each_member's_sign": {"agree": 2, "disagree": 0}, "on_each_pair's_order": {"agree": 1, "disagree": 0}, "mean_difference": -0.122, "mean_absolute_difference_as_percent_of_the_mean_size": 19.5, "mean_absolute_difference_in_changes_between_members_as_percent_of_their_mean_size": 13.1}, "LDA against r²SCAN+rVV10": {"on_each_member's_sign": {"agree": 2, "disagree": 0}, "on_each_pair's_order": {"agree": 1, "disagree": 0}, "mean_difference": -0.353, "mean_absolute_difference_as_percent_of_the_mean_size": 56.3, "mean_absolute_difference_in_changes_between_members_as_percent_of_their_mean_size": 21.6}, "one-shot HSE06 against r²SCAN+rVV10": {"on_each_member's_sign": {"agree": 2, "disagree": 0}, "on_each_pair's_order": {"agree": 1, "disagree": 0}, "mean_difference": 0.0365, "mean_absolute_difference_as_percent_of_the_mean_size": 31.2, "mean_absolute_difference_in_changes_between_members_as_percent_of_their_mean_size": 31.2}, "HSE06 against r²SCAN+rVV10": {"on_each_member's_sign": {"agree": 2, "disagree": 0}, "on_each_pair's_order": {"agree": 1, "disagree": 0}, "mean_difference": 0.035, "mean_absolute_difference_as_percent_of_the_mean_size": 30.3, "mean_absolute_difference_in_changes_between_members_as_percent_of_their_mean_size": 30.3}}}, {"quantity": "the film's energy over the compound's usual crystal, against free H2O at 0 K, in meV per cation", "methods_and_checks": ["Single points, in VASP unless another code is named, on r²SCAN+rVV10 structures that the learned potential PET-MAD searched, at 0 K with static nuclei. One-shot HSE06 is HSE06's energy and levels on r²SCAN+rVV10's orbitals, without self-consistency. r²SCAN+rVV10's adsorption energies of water, with no vibrations, against 10 heats measured on oxides' powders: 39% off on average (our mark is 25%), and 10 are too large in size; the changes between them are 59% off (mark 50%), and 26 of 33 go the right way. This missed our marks. r²SCAN+rVV10's adsorption energies of water and ammonia, with no vibrations, against 6 from thermal desorption off single faces of TiO2 and MgO: 24% off on average (our mark is 25%), and 5 are too large in size; the changes between them are 40% off (mark 50%), and 6 of 6 go the right way. This met our marks. r²SCAN+rVV10's surface energies with water, against 7 measured on powders: 62% off on average (our mark is 25%), and 0 are too large in size; the changes between them are 92% off (mark 50%), and 13 of 17 go the right way. This missed our marks. A search with twice the effort, from another seed, found a lower form, by over 0.02 J/m², in 3 of 34 films with an ending or moved ions that keep their phase. The largest gain was 0.09 J/m², or 8% of their mean surface energy. The records give the forms so found, but a film with no such start may have missed as much."], "members": [{"member": "1 × (H2O taken up) on each face", "r²SCAN+rVV10": 124.2, "r²SCAN": 56.0, "PBEsol": 11.0, "LDA": 35.1, "one-shot HSE06": -4.0, "HSE06": -4.1}, {"member": "3 × (H2O taken up) on each face", "note": "Some of its molecules are on no cation, and its levels depend on how those are turned, so they aren't compared.", "r²SCAN+rVV10": -207.7, "r²SCAN": -231.7, "PBEsol": -277.4, "LDA": -368.8, "one-shot HSE06": -232.7, "HSE06": -235.6}], "agreement": {"margin": 3.0, "all methods": {"on_each_member's_sign": {"agree": 1, "disagree": 1}, "on_each_pair's_order": {"agree": 1, "disagree": 0}}, "r²SCAN against r²SCAN+rVV10": {"on_each_member's_sign": {"agree": 2, "disagree": 0}, "on_each_pair's_order": {"agree": 1, "disagree": 0}, "mean_difference": -46.1, "mean_absolute_difference_as_percent_of_the_mean_size": 27.8, "mean_absolute_difference_in_changes_between_members_as_percent_of_their_mean_size": 13.3}, "PBEsol against r²SCAN+rVV10": {"on_each_member's_sign": {"agree": 2, "disagree": 0}, "on_each_pair's_order": {"agree": 1, "disagree": 0}, "mean_difference": -91.4, "mean_absolute_difference_as_percent_of_the_mean_size": 55.1, "mean_absolute_difference_in_changes_between_members_as_percent_of_their_mean_size": 13.1}, "LDA against r²SCAN+rVV10": {"on_each_member's_sign": {"agree": 2, "disagree": 0}, "on_each_pair's_order": {"agree": 1, "disagree": 0}, "mean_difference": -125.0, "mean_absolute_difference_as_percent_of_the_mean_size": 75.4, "mean_absolute_difference_in_changes_between_members_as_percent_of_their_mean_size": 21.7}, "one-shot HSE06 against r²SCAN+rVV10": {"on_each_member's_sign": {"agree": 1, "disagree": 1}, "on_each_pair's_order": {"agree": 1, "disagree": 0}, "mean_difference": -76.6, "mean_absolute_difference_as_percent_of_the_mean_size": 46.2, "mean_absolute_difference_in_changes_between_members_as_percent_of_their_mean_size": 31.1}, "HSE06 against r²SCAN+rVV10": {"on_each_member's_sign": {"agree": 1, "disagree": 1}, "on_each_pair's_order": {"agree": 1, "disagree": 0}, "mean_difference": -78.1, "mean_absolute_difference_as_percent_of_the_mean_size": 47.1, "mean_absolute_difference_in_changes_between_members_as_percent_of_their_mean_size": 30.3}}}, {"quantity": "the energy of the change from the bare film, against free H2O at 0 K, in eV for each (H2O taken up)", "methods_and_checks": ["Single points, in VASP unless another code is named, on r²SCAN+rVV10 structures that the learned potential PET-MAD searched, at 0 K with static nuclei. One-shot HSE06 is HSE06's energy and levels on r²SCAN+rVV10's orbitals, without self-consistency. r²SCAN+rVV10's adsorption energies of water, with no vibrations, against 10 heats measured on oxides' powders: 39% off on average (our mark is 25%), and 10 are too large in size; the changes between them are 59% off (mark 50%), and 26 of 33 go the right way. This missed our marks. r²SCAN+rVV10's adsorption energies of water and ammonia, with no vibrations, against 6 from thermal desorption off single faces of TiO2 and MgO: 24% off on average (our mark is 25%), and 5 are too large in size; the changes between them are 40% off (mark 50%), and 6 of 6 go the right way. This met our marks. r²SCAN+rVV10's surface energies with water, against 7 measured on powders: 62% off on average (our mark is 25%), and 0 are too large in size; the changes between them are 92% off (mark 50%), and 13 of 17 go the right way. This missed our marks. A search with twice the effort, from another seed, found a lower form, by over 0.02 J/m², in 3 of 34 films with an ending or moved ions that keep their phase. The largest gain was 0.09 J/m², or 8% of their mean surface energy. The records give the forms so found, but a film with no such start may have missed as much."], "members": [{"member": "1 × (H2O taken up) on each face", "r²SCAN+rVV10": -1.637, "r²SCAN": -1.516, "PBEsol": -1.447, "LDA": -1.831, "one-shot HSE06": -1.412, "HSE06": -1.426}, {"member": "3 × (H2O taken up) on each face", "note": "Some of its molecules are on no cation, and its levels depend on how those are turned, so they aren't compared.", "r²SCAN+rVV10": -1.21, "r²SCAN": -1.081, "PBEsol": -1.059, "LDA": -1.418, "one-shot HSE06": -0.928, "HSE06": -0.938}], "agreement": {"margin": 0.03, "all methods": {"on_each_member's_sign": {"agree": 2, "disagree": 0}, "on_each_pair's_order": {"agree": 1, "disagree": 0}}, "r²SCAN against r²SCAN+rVV10": {"on_each_member's_sign": {"agree": 2, "disagree": 0}, "on_each_pair's_order": {"agree": 1, "disagree": 0}, "mean_difference": 0.125, "mean_absolute_difference_as_percent_of_the_mean_size": 8.8, "mean_absolute_difference_in_changes_between_members_as_percent_of_their_mean_size": 1.9}, "PBEsol against r²SCAN+rVV10": {"on_each_member's_sign": {"agree": 2, "disagree": 0}, "on_each_pair's_order": {"agree": 1, "disagree": 0}, "mean_difference": 0.17, "mean_absolute_difference_as_percent_of_the_mean_size": 12.0, "mean_absolute_difference_in_changes_between_members_as_percent_of_their_mean_size": 9.1}, "LDA against r²SCAN+rVV10": {"on_each_member's_sign": {"agree": 2, "disagree": 0}, "on_each_pair's_order": {"agree": 1, "disagree": 0}, "mean_difference": -0.201, "mean_absolute_difference_as_percent_of_the_mean_size": 14.1, "mean_absolute_difference_in_changes_between_members_as_percent_of_their_mean_size": 3.3}, "one-shot HSE06 against r²SCAN+rVV10": {"on_each_member's_sign": {"agree": 2, "disagree": 0}, "on_each_pair's_order": {"agree": 1, "disagree": 0}, "mean_difference": 0.254, "mean_absolute_difference_as_percent_of_the_mean_size": 17.8, "mean_absolute_difference_in_changes_between_members_as_percent_of_their_mean_size": 13.3}, "HSE06 against r²SCAN+rVV10": {"on_each_member's_sign": {"agree": 2, "disagree": 0}, "on_each_pair's_order": {"agree": 1, "disagree": 0}, "mean_difference": 0.242, "mean_absolute_difference_as_percent_of_the_mean_size": 17.0, "mean_absolute_difference_in_changes_between_members_as_percent_of_their_mean_size": 14.3}}}]}